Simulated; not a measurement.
{"formula": "NaHf2(AsO4)3", "space_group": "R-3c", "property": "point defect", "of": {"defect": "Pr on Na's site"}, "method": {"name": "r²SCAN supercell at one k-point, searched from several starting structures in PBEsol, corrected for its size, and set against HSE06's band edges, with the 4f electrons of Pr held in the core, as many as Pr³⁺ has", "program": "VASP 6.6.1, with our DFT code for the band edges and the permittivity, and pydefect 0.10.1 for the correction", "known_error": "This sort of defect wasn't checked systematically, but donors' levels deeper than 0.1 eV were 0.4 eV from measured ones on average, and anion vacancies' 0.6 eV; any level at which the 4f shell of Pr gains or loses an electron is missing, and so is any charge that needs one; formation energies were 0.5 eV off for Schottky and Frenkel pairs, nearly all in halides, and a like calculation of neutral oxygen vacancies was 0.8 eV off."}, "notes": ["Charges from +2 to −2 were calculated, in a supercell of 108 atoms whose images lie 9.3 Å apart. There, at one mean-value k-point, away from Γ, VASP relaxed 18 defect structures with PBEsol, and then, with r²SCAN, the best at each charge that the defect held. A relaxation stops, often at its first step in the second functional, once it is predicted to gain under 4 meV more in the first or 8 meV in the second, and that gain is counted. One that runs out of steps may have up to 50 meV left. The size correction (after Kumagai and Oba) uses a static permittivity of 8.4 to 9.5 by axis.", "The competing phases have Pr only as trivalent, so a real phase with another valence could raise the defect's least cost.", "The 4f electrons of Pr are held in the core, so any band edge, level or trapping that they would bring is left out.", "The remaining notes are on the crystal's structure and ground state.", "The gap in r²SCAN is typically 20 to 30% too narrow, by our tests."], "caution": "Some of these results are doubtful; see the notes after them.", "values": {"host_band_gap_eV": 6.2, "stable_charges": [2, 0, -2], "transition_levels": [{"charges": "+2/0", "above_valence_band_eV": 3.5, "below_conduction_band_eV": 2.7}, {"charges": "0/-2", "above_valence_band_eV": 4.09, "below_conduction_band_eV": 2.1}], "formation_energy_with_fermi_level_at_valence_band_top_eV": {"+2": -4.23, "+1": -0.06, "0": 2.76, "-1": 7.63, "-2": 10.95}, "formation_energy_with_fermi_level_in_mid_gap_eV": 1.97, "growth_for_these_energies": {"favours_the_defect": "most", "chemical_potentials_from_elements_at_0_K_eV": {"Pr": -8.09, "Na": -3.25}, "in_equilibrium_with": ["solid Hf₂O(AsO₄)₂ (structure by analogy)", "solid As₂O₃ from the Materials Project", "solid HfO₂ from the Materials Project", "solid PrAsO₄ from the Materials Project"]}}, "structure": {"cell": {"a": 9.168, "c": 22.932}, "sites": [["Na", "6b", 0, 0, 0], ["Hf", "12c", 0, 0, 0.1426], ["As", "18e", 0.2909, 0, 0.25], ["O", "36f", 0.0111, 0.1923, 0.1902], ["O", "36f", 0.0227, 0.1838, 0.9166]], "relaxed_in": "r²SCAN", "starting_structure": "a calculated one from the Materials Cloud three-dimensional crystals database, as copied in the data set Massive Atomic Diversity"}, "ground_state": {"method": "r²SCAN", "program": "our DFT code", "energy_above_hull_meV_per_atom": 0, "magnetic_order": "none"}, "notes_on_the_results": {"notes": ["Aligned by the mean electrostatic potential, HSE06's valence-band top lies 0.82 eV below r²SCAN's, and its conduction-band bottom 0.43 eV above r²SCAN's, whose gap is 4.95 eV with the supercell's settings. These values leave out spin–orbit coupling, which hardly changes the ground state's gap. Unless it is said below, a deep level stays put while those edges move, so its depth changes by that edge's shift.", "The level (+2/0) takes more than one electron at once (negative U), and there the charge +1 lies 0.67 eV higher. The level (0/−2) takes more than one electron at once (negative U), and there the charge −1 lies 0.77 eV higher.", "At a charge of +2, it has 6 O at 2.45 Å, where Na had 6 O at 2.49 Å. At a charge of 0, it has 5 O at 2.24 to 2.50 Å, where Na had 6 O at 2.49 Å (of which 2 O are now 2.90 to 3.04 Å away), and lies 1.0 Å off the site, and one O atom has moved 1.3 Å off its site. At a charge of −2, it has 5 O at 2.26 to 2.50 Å, where Na had 6 O at 2.49 Å (of which 3 O are now 2.76 to 3.21 Å away), and lies 1.2 Å off the site, and 2 O atoms have moved 1.4 to 1.6 Å off their sites.", "O₂ is taken as no richer than at 1000 K and 1 bar, and all else is at 0 K. With the Fermi level less than 2.12 eV above the valence-band top, or less than 0.72 eV below the conduction-band bottom, its energy is below zero, so it would form until it had pushed the Fermi level back.", "Only the nearest neighbours are listed, so longer bonds may be left out. HSE06 often makes so wide a gap too narrow, by a few tenths of an eV or, in the widest, by over 2 eV, so levels may lie further from one edge or both than is given, and one just inside the true gap may be missed. The edges' error also passes into the formation energies of charged states, and of those with a shallow or localised carrier."]}, "run_times": {"this_property": ["Our DFT code, HSE06 single point (36 atoms, 2×2×2 k-mesh): 71 s on 16 vCPUs (AMD EPYC).", "Our DFT code, r²SCAN single point with band energies (36 atoms, 50 k-points, bands at 4 k-points): 10 s on 16 vCPUs (AMD EPYC).", "Our DFT code, r²SCAN DFPT Γ-point phonons, permittivity and Born charges with their ground state (36 atoms, 16 k-points, further k-points of its own for the field's response): 96 s on 16 vCPUs (AMD EPYC).", "pydefect, finite-size charge corrections, 19 runs: 2 to 3 s each on 4 vCPUs, summing to 42 s.", "Its runs, timed or not, include those on the perfect crystal, and any on an element, but not those behind its hull of competing phases."]}}